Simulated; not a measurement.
{"material": "amorphous As₄₆Te₅₄", "nominal_atomic_percent": {"As": 46.0, "Te": 54.0}, "how_its_cells_were_made": "A learned potential (a NEP) cooled 6 melts of about 100 atoms (starting temperature 1200 K) at 0.7 K/ps, under 0.3 GPa, and another, PET-MAD, annealed them. VASP, in r²SCAN+rVV10 without spin, then relaxed each glass's atoms and volume at 0 K. The melts were cooled under a load, which was chosen to bring six trial glasses near their measured densities. So fast a quench leaves more disorder than a real glass has, and the composition may really crystallise or unmix.", "cell": "Number 6 of 6. One cell's values scatter about the glass's.", "atoms_in_the_cell": {"As": 46, "Te": 54}, "structure": {"method": "A learned potential's quench, last relaxed in r²SCAN+rVV10 by our DFT code.", "cubic_cell_side_angstrom": 14.763, "positions_angstrom": {"As": [[11.05, 4.48, 8.05], [0.78, 10.28, 10.96], [6.02, 9.34, 8.75], [3.01, 4.79, 8.95], [11.37, 3.1, 10.11], [6.07, 11.79, 13.17], [7.67, 0.28, 4.04], [5.41, 6.91, 8.47], [10.14, 14.74, 4.23], [7.51, 6.13, 7.27], [12.61, 4.89, 4.31], [6.06, 9.62, 6.26], [7.22, 13.37, 11.63], [10.55, 12.38, 2.18], [3.26, 10.03, 11.22], [7.53, 5.66, 1.5], [12.43, 6.93, 5.75], [4.99, 3.27, 8.83], [1.5, 8.63, 1.6], [5.16, 2.67, 1.75], [3.95, 6.03, 2.86], [1.93, 2.43, 1.67], [14.46, 10.16, 6.7], [10.41, 8.64, 12.58], [1.99, 4.49, 0.35], [12.89, 14.69, 11.18], [12.63, 1.21, 9.05], [12.4, 9.36, 1.98], [12.96, 12.99, 2.41], [11.09, 0.64, 0.27], [4.92, 0.98, 14.7], [10.5, 0.07, 8.39], [5.05, 4.05, 12.38], [3.75, 10.33, 8.79], [8.33, 9.54, 3.17], [11.08, 10.74, 0.42], [8.32, 5.66, 13.11], [12.88, 7.75, 9.45], [4.45, 4.79, 0.73], [0.28, 12.14, 9.36], [6.93, 12.85, 4.94], [10.26, 1.46, 6.3], [14.34, 10.9, 2.27], [7.62, 3.18, 1.51], [10.44, 10.65, 3.96], [13.17, 5.79, 7.84]], "Te": [[8.99, 1.81, 9.65], [6.9, 11.67, 2.59], [3.66, 9.78, 2.66], [0.72, 8.13, 9.42], [2.47, 1.65, 13.9], [4.17, 13.7, 1.39], [3.04, 5.51, 11.44], [5.43, 8.27, 14.65], [11.27, 2.95, 13.73], [12.85, 9.63, 12.24], [14.29, 7.42, 13.19], [2.71, 10.76, 5.08], [0.71, 14.14, 11.05], [4.63, 12.78, 8.5], [4.37, 7.59, 6.1], [9.53, 12.44, 12.43], [1.59, 13.28, 4.63], [8.19, 3.02, 13.7], [9.4, 9.93, 10.55], [10.63, 1.97, 2.51], [8.7, 14.51, 14.47], [0.47, 11.43, 14.59], [14.12, 2.71, 13.16], [2.68, 8.01, 14.09], [3.8, 1.7, 7.1], [0.0, 8.0, 5.15], [7.66, 1.29, 6.52], [6.94, 5.23, 10.88], [14.07, 2.42, 1.89], [9.89, 6.2, 2.54], [12.54, 7.13, 0.56], [13.37, 13.51, 14.52], [1.15, 2.85, 9.0], [10.74, 6.02, 12.16], [3.54, 12.29, 12.47], [6.44, 5.97, 3.86], [6.44, 9.36, 12.29], [13.34, 12.15, 5.4], [14.05, 1.11, 4.33], [12.12, 9.67, 7.82], [9.3, 12.01, 5.89], [9.47, 6.34, 9.08], [7.28, 12.53, 9.11], [5.32, 3.46, 5.36], [10.0, 4.5, 4.78], [4.01, 14.75, 3.94], [0.97, 6.11, 2.37], [4.72, 1.86, 10.99], [2.78, 4.33, 4.46], [13.97, 3.43, 6.0], [8.95, 9.22, 0.61], [8.39, 8.41, 6.37], [12.44, 12.35, 9.95], [14.22, 4.18, 10.76]]}}, "density": {"method": "The volume that VASP's r²SCAN+rVV10 gave after the learned potential's quench.", "known_error": "It was about 4% under the measured density in 32 chalcogenide glasses and films.", "g_per_cm3": 5.34}, "thermal_conductivity": {"method": "Calculated by the harmonic theory of Allen and Feldman, in r²SCAN+rVV10 without spin, by our plane-wave PAW DFT code. That relaxed the cell's atoms again at its volume, to 0.003 eV/Å, and found its force constants by perturbation theory, at 300 eV and Γ. They were interpolated to 4×4×4 wavevectors. The long-ranged forces of the Born charges are left out in this cell, where the filled and empty levels at that k-point, which may be a defect's, lie within 0.5 eV, and the levels there are smeared by 0.05 eV. A mode's diffusivity sums its couplings to the others by the heat flux, and we gave that sum's delta function a Gaussian's standard deviation of 0.31 meV, which is four spacings of the lower half of the modes. The modes have Bose–Einstein statistics, and the structure is frozen at every temperature. Anharmonicity, the long free paths of sound waves, any electrons' heat and a film's interfaces are left out.", "known_error": "It usually reads low, and it failed its check on changes. For about 35 chalcogenide glasses and films at room temperature, it gave a median of about 0.75 of the measured value, and 0.6 to 1.15 for eight in ten. Most bulk selenides read about 0.7, as did Ge₂Sb₂Te₅, the best-measured film, while one laboratory's films and two Te-rich glasses mostly read high. It followed the changes among bulk Ge–Ga–Se glasses, but among like tellurides it did worse than assuming none. Other temperatures are unchecked, and many such glasses soften or crystallise below 600 K.", "at_300_k_w_per_m_k": 0.125, "along_x_y_and_z_at_300_k_w_per_m_k": [0.134, 0.122, 0.118], "by_temperature_w_per_m_k": {"100 K": 0.118, "150 K": 0.122, "200 K": 0.124, "250 K": 0.124, "300 K": 0.125, "400 K": 0.125, "500 K": 0.125, "600 K": 0.126}}, "run_times": ["r²SCAN+rVV10 relaxation, perturbation theory and Allen–Feldman sums in our DFT code (100 atoms): 2,681 s on 16 vCPUs (AMD EPYC)."]}